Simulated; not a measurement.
{"formula": "MgTi2O2(PO4)2", "space_group": "P2_1/c", "property": "point defect", "of": {"defect": "interstitial Ti"}, "method": {"name": "DD-RSH-CAM supercell at one k-point, with the atoms held where r²SCAN left them after a search in PBEsol, and corrected for its size", "program": "Our DFT code for the hybrid's energies, with VASP 6.6.1 for the search and the defect's orbitals, our DFT code for the band gap and the permittivities, and pydefect 0.10.1 for the correction", "known_error": "This sort of defect wasn't checked systematically, but donors' levels deeper than 0.1 eV were 0.4 eV from measured ones on average, and anion vacancies' 0.2 eV. Those checks against measurement, and any on this hybrid's levels in the notes, took its energies from VASP, and weren't repeated with our DFT code's, which are used here."}, "notes": ["Charges from +4 to 0 were calculated, in a supercell of 90 atoms whose images lie 10.4 Å apart. There, at one mean-value k-point, away from Γ, VASP relaxed eleven defect structures with PBEsol, and then, with r²SCAN, the best at each charge that the defect held. A relaxation stops, often at its first step in the second functional, once it is predicted to gain under 4 meV more in the first or 8 meV in the second, and that gain is counted. One that runs out of steps may have up to 50 meV left. The size correction (after Kumagai and Oba) uses a static permittivity of 8.9 to 14.2 by axis.", "Where Ti has a partly filled d or f shell, its levels are less sure, since its structures and spins come from semilocal functionals, and a hybrid too can misplace such a shell.", "Each charge's spin was chosen at a k-point that splits degenerate levels, and in PBEsol unless another came close there, so a higher one may be the true one. Only its likeliest places were calculated, so a lower one may have been missed. Only the nearest neighbours are listed, so longer bonds may be left out.", "The remaining notes are on the crystal's structure and ground state.", "In a wide-gap oxide of Ti, V, Nb, Ta, Mo or W, the gap in r²SCAN is typically 0 to 15% below the measured edge of absorption, by our tests."], "caution": "Some of these results are doubtful; see the notes after them.", "structure": {"cell": {"a": 7.36, "b": 7.404, "c": 7.323, "beta": 119.47}, "sites": [["Mg", "2a", 0, 0, 0], ["Ti", "4e", 0.2665, 0.2225, 0.793], ["P", "4e", 0.2444, 0.6216, 0.9947], ["O", "4e", 0.0593, 0.7481, 0.4134], ["O", "4e", 0.2139, 0.0034, 0.3136], ["O", "4e", 0.2313, 0.1607, 1.0015], ["O", "4e", 0.2592, 0.5083, 0.1768], ["O", "4e", 0.443, 0.7336, 0.0716]], "relaxed_in": "r²SCAN", "starting_structure": "a calculated one from the Materials Project"}, "values": {"host_band_gap_eV": 7.14, "stable_charges": null, "transition_levels": [{"charges": "+4/+3", "above_valence_band_eV": 2.75, "below_conduction_band_eV": 4.39}, {"charges": "+3/+2", "above_valence_band_eV": 4.04, "below_conduction_band_eV": 3.1}, {"charges": "+2/+1", "above_valence_band_eV": null, "below_conduction_band_eV": null}, {"charges": "+1/0", "above_valence_band_eV": null, "below_conduction_band_eV": null}]}, "ground_state": {"method": "r²SCAN", "program": "our DFT code", "energy_above_hull_meV_per_atom": 0, "magnetic_order": "none"}, "notes_on_the_results": {"notes": ["VASP then ran DD-RSH-CAM on three of the defect's structures and on the perfect cell, with the atoms held. Those are the states that were stable in r²SCAN or might become so, with any other spin that lay lowest in PBEsol but that neither of the two could hold, and the hybrid hasn't tested any other charge. The valence-band top is the perfect cell's highest level, moved by r²SCAN's step from its k-point to the true top, and the gap of 7.1 eV is DD-RSH-CAM's by our DFT code. DD-RSH-CAM's share of exact exchange falls from 100% at short range to 28% at long range, which is the inverse of the crystal's electronic permittivity, and is half way between at 0.3 Å. Where a band edge is made of d levels whose shell isn't full, DD-RSH-CAM's gap can be far too wide: by 1 to 3 eV in the monoxides from MnO to NiO (Liu et al., 2020, J. Phys.: Condens. Matter 32, 015502). In our tests it is 0.7 eV too wide in TiO₂, whose shell is empty, and in LiCoO₂, whose cobalt has no moment, it is 6.5 eV where HSE06 gives 4.2. Our DFT code then ran each of VASP's DD-RSH-CAM supercells again, with its own PAW files, starting from VASP's spins, and sought no other spin. The hybrid's energies and forces, the potentials for its size corrections and the perfect cell's levels are all our DFT code's. VASP's runs give only the shapes and heights of the defect's orbitals, which decide whether a state counts, and the atoms' shares of the spin.", "As the Fermi level rises through the gap, the defect's charge seems to go from +4 to +3, then +2, then +1, then 0. (+4/+3) lies 2.75 eV above the valence-band top and 4.39 eV below the conduction-band bottom. (+3/+2) lies 4.04 eV above the valence-band top and 3.10 eV below the conduction-band bottom. (+2/+1) isn't settled: at a charge of +1, its electron might trap itself in so polar a crystal, and no distortion that would trap it was calculated. (+1/0) isn't settled: at a charge of +1, its electron might trap itself in so polar a crystal, and no distortion that would trap it was calculated. It isn't known whether the defect can turn negative.", "Counting from the valence-band top, the study from r²SCAN's energies, in HSE06's gap of 5.1 eV, has (+4/+3) at 1.90 eV; (+3/+2) at 2.45 eV; (+2/+1) not settled; (+1/0) not settled. That puts (+4/+3) 3.17 eV and (+3/+2) 2.62 eV below HSE06's conduction-band bottom. Not all of that study's levels are settled. That study's figures are by VASP.", "At a charge of +4, it has 6 O at 1.84 to 2.04 Å. At a charge of +3, with one unpaired electron and 83% of the atoms' spin on one Ti, it has 6 O at 1.95 to 2.05 Å. At a charge of +2, it has 6 O at 2.05 Å.", "At a charge of +4, DD-RSH-CAM leaves a force of 1.5 eV/Å, net of any in the perfect cell, on an atom, so that state might gain up to some tenths of an eV by relaxing."]}, "run_times": {"this_property": ["Our DFT code, r²SCAN DFPT permittivity and Born charges with their ground state (30 atoms, 36 k-points, further k-points of its own for the field's response): 22 s on 16 vCPUs (AMD EPYC).", "Our DFT code, RPA@r²SCAN dielectric matrix at one q-point with its ground state (30 atoms, 4 k-points, 1,449 empty bands, 150 eV screening cutoff): 69 s on 16 vCPUs (AMD EPYC).", "Our DFT code, DD-RSH-CAM single point (30 atoms, 20 k-points): 94 s on 16 vCPUs (AMD EPYC).", "Our DFT code, DD-RSH-CAM's screened stand-in single point with band energies (30 atoms, 20 k-points, bands at 3 k-points): 3.0 min on 16 vCPUs (AMD EPYC).", "Our DFT code, r²SCAN single point (30 atoms, 36 k-points): 15 s on 4 vCPUs (AMD EPYC).", "Our DFT code, HSE06 single point with band energies (30 atoms, 20 k-points, bands at 3 k-points): 1.8 min on 16 vCPUs (AMD EPYC).", "Our DFT code, r²SCAN single point with band energies (30 atoms, 64 k-points, bands at 4 k-points): 7 s on 16 vCPUs (AMD EPYC).", "Our DFT code, r²SCAN DFPT Γ-point phonons, permittivity and Born charges with their ground state (30 atoms, 36 k-points, further k-points of its own for the field's response): 82 s on 16 vCPUs (AMD EPYC).", "pydefect, finite-size charge corrections, 18 runs: 2 to 4 s each on 4 vCPUs (AMD EPYC), summing to 42 s.", "Our DFT code, DD-RSH-CAM single point of a supercell, 4 runs (1 k-point): from 5.2 min (91 atoms) to 12 min (90 atoms) on 4 vCPUs (Intel Xeon), summing to 34 min.", "Its runs, timed or not, include those on the perfect crystal, and the semilocal search for the defect's structures."]}}